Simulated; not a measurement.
{"formula": "K2Cu3As4O12", "space_group": "C2/m", "property": "band gap", "method": {"name": "HSE06, without phonons or spin–orbit coupling", "program": "dft", "known_error": "In our tests on nine magnetic oxides of copper, HSE06's gap was always wider than the measured one, by 1.4 eV on average."}, "notes": ["Whether the gap is direct is judged in the zone of the magnetic cell, which is twice as large as the crystal's primitive cell and folds its bands.", "Excitations within a partly filled d shell can absorb light far below this gap.", "The remaining notes are on the crystal's structure and ground state.", "r²SCAN can choose the wrong magnetic order, or give one to a crystal that really has none."], "structure": {"cell": {"a": 10.397, "b": 5.38, "c": 11.302, "beta": 111.16}, "sites": [["K", "4i", 0.3605, 0, 0.5758], ["Cu", "2a", 0, 0, 0], ["Cu", "4i", 0.2357, 0, 0.2411], ["As", "4i", 0.0811, 0, 0.6915], ["As", "4i", 0.3273, 0, 0.9559], ["O", "4i", 0.0896, 0, 0.358], ["O", "4i", 0.1433, 0, 0.8583], ["O", "8j", 0.1217, 0.2443, 0.1164], ["O", "8j", 0.1455, 0.2551, 0.6457]], "relaxed_in": "r²SCAN", "starting_structure": "a measured one from the Crystallography Open Database"}, "values": {"band_gap_eV": 3.58, "gap_type": "indirect", "least_direct_gap_eV": 3.68, "sizes_of_the_largest_moments_within_atomic_spheres_μB": {"Cu": 0.76}}, "ground_state": {"method": "r²SCAN", "program": "dft", "energy_above_hull_meV_per_atom": 0, "band_gap_eV": 1.47, "magnetic_order": "antiferromagnetic"}, "run_times": {"this_property": ["HSE06 single point with band energies (42 atoms, 16 k-points, bands at 6 k-points, spin-polarised): 1.9 min on 32 vCPUs (AMD EPYC)."]}}